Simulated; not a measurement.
{"material": "amorphous Al₆₇Hf₁₇La₁₆ oxynitride with 42% N", "family": "amorphous high-κ oxides", "design": {"base": "Al", "second": "La", "second_percent": 16, "third": "Hf", "third_percent": 17, "fourth": null, "fourth_percent": 0, "nitrogen": 42}, "nominal_atomic_percent": {"Al": 29.01, "Hf": 7.36, "La": 6.93, "N": 23.82, "O": 32.89}, "method": "One cell of this glass, which learned potentials quenched from the melt and DFT then relaxed. One cell's values scatter about the glass's. Springs kept the hot anions from pairing. So fast a quench leaves more disorder than a real glass has, and the composition may really crystallise or unmix. VASP then calculated the cells in r²SCAN+rVV10 at one k-point, without spin. A learned potential proposes how the ions follow a strain or a field, and directions in which it slides are pinned. That can leave one cell's modulus a fifth too high. The moduli are Voigt's averages, an upper bound. Neighbours are counted within 1.32 times the cation's usual distance to its three nearest anions, and their means are over the cations. The mean bond length averages each kind of bond's median. The formation energy is from the elements' crystals and molecules, with no correction. The electrons' responses are plain r²SCAN's. The spectrum is of independent electrons on a finer mesh, with the empty bands raised by HSE06's shift. Tauc's line is fitted where α is 30,000 to 200,000 per cm, and no gap is given where it ends well below the cells' lowest transitions. The index is at 633 nm, from ε∞ in a finite field, with that spectrum's dispersion.", "check_against_measurements": {"summary": "Against measurements on dense films and bulk glasses of oxides and oxynitrides, this method's mean error, and its root-mean-square error in a change, were: density 1% low and 5% (45 cases); Young's modulus 18% low and 21% (29 cases); index 1% high and 3% (34 cases); dielectric constant κ 3% low and 37% (76 cases); Tauc gap 13% low and 23% (31 cases, and 1 with no value). Over amorphous materials of all sorts, they were 1% high and 2% for 50 bond lengths, and 1% high and 13% for 53 coordination numbers. No formation energy or thermal conductivity was compared.", "properties": {"density": {"bar": "met", "least_change_taken_as_resolved": "12%"}, "Young's modulus": {"bar": "missed, with an error in a change of 21% (23% among films), against a bar of 11% and 64% for predicting no change", "least_change_taken_as_resolved": "26%"}, "refractive index": {"bar": "missed, with an error in a change of 4.1% among films, against a bar of 3.5% and 19% for predicting no change", "least_change_taken_as_resolved": "7%"}, "dielectric constant κ": {"bar": "missed, with an error in a change of 37% (45% among films), against a bar of 15% and 90% for predicting no change", "least_change_taken_as_resolved": "57%"}, "Tauc gap": {"bar": "missed, with an error in a change of 23%, against a bar of 9% and 39% for predicting no change", "least_change_taken_as_resolved": "26%"}, "mean bond length": {"bar": "missed, with an error in a change of 2.7% among films, against a bar of 2% and 22% for predicting no change", "least_change_taken_as_resolved": "4%"}, "mean coordination number": {"bar": "missed, with an error in a change of 13% (15% among films), against a bar of 10% and 69% for predicting no change", "least_change_taken_as_resolved": "17%"}}}, "atoms_in_the_cell": {"Al": 29, "Hf": 7, "La": 7, "N": 24, "O": 32}, "density_g_per_cm3": 5.052, "youngs_modulus_gpa": 133.335, "mean_coordination": 4.628, "mean_bond_length_angstrom": 2.048, "formation_energy_ev_per_atom": -2.53, "static_dielectric_constant": 16.051, "refractive_index": 2.049, "tauc_gap_ev": 3.924, "bulk_modulus_gpa": 119.469, "shear_modulus_gpa": 50.737, "electronic_dielectric_constant": 4.041, "hse06_gap_between_levels_at_gamma_ev": 3.896, "failures": [], "structure_from_the_learned_potential": {"cubic_cell_side_angstrom": 10.832, "positions_angstrom": {"Al": [[10.598, 7.705, 8.439], [1.173, 10.522, 0.694], [9.679, 8.911, 10.373], [3.314, 0.522, 1.648], [6.593, 3.793, 0.021], [9.183, 0.731, 0.766], [4.841, 10.661, 9.757], [9.06, 9.51, 2.355], [10.66, 4.457, 8.474], [7.499, 4.264, 8.17], [7.638, 1.193, 8.894], [8.562, 6.629, 3.755], [6.484, 4.854, 5.217], [3.654, 8.249, 2.173], [4.491, 2.617, 4.459], [5.928, 0.134, 7.382], [3.966, 7.605, 9.957], [6.848, 8.597, 9.159], [9.351, 4.1, 5.525], [8.267, 6.711, 6.736], [3.203, 1.161, 7.079], [0.201, 6.653, 5.333], [7.268, 1.856, 5.247], [3.391, 5.797, 4.852], [9.117, 5.727, 10.616], [4.931, 10.816, 4.686], [2.175, 9.629, 8.581], [5.426, 6.347, 7.558], [2.206, 6.544, 7.671]], "Hf": [[6.987, 7.359, 1.032], [2.14, 2.72, 3.042], [8.522, 3.667, 2.437], [0.5, 3.07, 0.715], [6.186, 1.044, 2.13], [1.468, 3.829, 5.992], [10.298, 1.434, 4.07]], "La": [[0.161, 1.274, 8.148], [4.182, 5.086, 1.883], [0.761, 6.62, 1.658], [3.56, 4.045, 9.01], [1.7, 9.596, 4.379], [8.886, 9.738, 6.168], [5.771, 7.995, 4.625]], "N": [[10.339, 7.137, 10.261], [2.347, 2.664, 7.404], [4.169, 1.67, 2.871], [5.078, 6.021, 5.674], [0.616, 3.152, 4.313], [10.243, 9.985, 0.94], [7.457, 1.128, 6.979], [1.881, 5.987, 5.914], [7.879, 4.89, 6.436], [1.822, 1.497, 1.033], [6.974, 2.79, 1.549], [3.828, 6.538, 8.475], [6.53, 10.431, 9.058], [6.541, 0.587, 4.1], [7.372, 5.455, 0.449], [6.908, 7.52, 7.685], [2.476, 9.642, 1.758], [8.643, 2.788, 4.4], [3.366, 4.03, 4.23], [8.579, 7.736, 2.33], [9.833, 2.092, 1.869], [1.893, 4.328, 1.628], [10.476, 3.656, 6.883], [10.045, 7.172, 6.807]], "O": [[7.823, 10.709, 1.612], [4.799, 0.337, 0.604], [2.187, 10.559, 7.098], [5.647, 7.892, 10.306], [9.85, 5.544, 4.425], [9.818, 9.333, 8.605], [1.35, 5.321, 8.59], [9.005, 4.937, 9.014], [1.494, 8.082, 8.168], [5.391, 7.693, 2.222], [3.235, 6.911, 3.421], [6.0, 3.163, 5.132], [5.816, 4.755, 8.263], [4.484, 0.894, 8.284], [9.939, 4.793, 1.141], [0.246, 3.161, 9.613], [7.264, 5.36, 3.619], [9.603, 10.225, 3.862], [4.089, 9.506, 3.861], [5.418, 9.861, 6.142], [7.185, 2.894, 9.362], [3.682, 9.33, 9.444], [7.984, 8.517, 10.509], [1.382, 0.79, 3.623], [4.035, 1.256, 5.538], [4.838, 3.937, 0.055], [1.278, 10.552, 9.734], [9.08, 1.024, 9.862], [10.407, 0.575, 5.973], [3.217, 7.1, 0.687], [0.463, 7.717, 3.944], [8.032, 7.607, 5.124]]}}, "structure_relaxed_by_dft": {"cubic_cell_side_angstrom": 10.819, "positions_angstrom": {"Al": [[10.587, 7.695, 8.426], [1.17, 10.518, 0.692], [9.672, 8.907, 10.36], [3.313, 0.527, 1.644], [6.586, 3.778, 0.029], [9.171, 0.731, 0.769], [4.842, 10.64, 9.744], [9.044, 9.484, 2.349], [10.648, 4.44, 8.464], [7.491, 4.263, 8.166], [7.627, 1.195, 8.892], [8.543, 6.615, 3.744], [6.466, 4.843, 5.218], [3.654, 8.261, 2.2], [4.486, 2.605, 4.457], [5.928, 0.15, 7.371], [3.955, 7.596, 9.953], [6.846, 8.587, 9.15], [9.334, 4.097, 5.513], [8.258, 6.694, 6.731], [3.206, 1.155, 7.069], [0.204, 6.652, 5.313], [7.261, 1.862, 5.238], [3.386, 5.79, 4.849], [9.117, 5.73, 10.605], [4.934, 10.797, 4.671], [2.175, 9.619, 8.574], [5.422, 6.336, 7.561], [2.205, 6.545, 7.66]], "Hf": [[6.972, 7.343, 1.021], [2.131, 2.723, 3.036], [8.513, 3.682, 2.418], [0.493, 3.079, 0.711], [6.179, 1.034, 2.119], [1.465, 3.837, 5.982], [10.252, 1.419, 4.049]], "La": [[0.158, 1.262, 8.117], [4.2, 5.073, 1.897], [0.796, 6.618, 1.658], [3.538, 4.037, 9.011], [1.675, 9.622, 4.39], [8.857, 9.717, 6.176], [5.758, 7.973, 4.633]], "N": [[10.337, 7.137, 10.246], [2.337, 2.662, 7.388], [4.15, 1.649, 2.887], [5.063, 6.007, 5.68], [0.615, 3.137, 4.309], [10.23, 9.974, 0.95], [7.46, 1.146, 6.981], [1.883, 5.999, 5.906], [7.868, 4.879, 6.43], [1.813, 1.501, 1.025], [6.956, 2.79, 1.564], [3.824, 6.536, 8.462], [6.533, 10.419, 9.042], [6.538, 0.599, 4.092], [7.374, 5.43, 0.456], [6.911, 7.499, 7.688], [2.478, 9.634, 1.742], [8.632, 2.798, 4.379], [3.361, 4.022, 4.232], [8.557, 7.718, 2.319], [9.81, 2.096, 1.871], [1.902, 4.337, 1.614], [10.454, 3.635, 6.87], [10.035, 7.153, 6.796]], "O": [[7.807, 10.694, 1.601], [4.801, 0.339, 0.602], [2.191, 10.539, 7.08], [5.641, 7.877, 10.291], [9.836, 5.541, 4.414], [9.794, 9.32, 8.583], [1.336, 5.321, 8.563], [9.004, 4.927, 9.004], [1.489, 8.079, 8.151], [5.393, 7.72, 2.217], [3.246, 6.898, 3.42], [5.984, 3.158, 5.14], [5.804, 4.74, 8.254], [4.475, 0.89, 8.281], [9.936, 4.796, 1.141], [0.267, 3.153, 9.596], [7.231, 5.357, 3.624], [9.564, 10.208, 3.857], [4.077, 9.487, 3.859], [5.45, 9.849, 6.129], [7.186, 2.892, 9.363], [3.681, 9.316, 9.43], [7.98, 8.504, 10.501], [1.339, 0.789, 3.582], [4.044, 1.24, 5.539], [4.829, 3.917, 0.056], [1.262, 10.539, 9.717], [9.078, 1.021, 9.851], [10.397, 0.549, 5.955], [3.217, 7.088, 0.7], [0.477, 7.71, 3.919], [8.02, 7.589, 5.118]]}}, "run_times": ["melt and quench on the learned potential PET-MAD-S 1.6 (with VASP's single points, to correct its pressure), 6 runs (97 to 104 atoms): 4,842 to 6,782 s each on 4 vCPUs (AMD EPYC).", "r²SCAN+rVV10 relaxation in VASP, 6 runs (97 to 104 atoms): 264 to 4,671 s each on 16 vCPUs (AMD EPYC, Intel Xeon).", "r²SCAN response to a field in VASP, 4 runs (97 to 104 atoms): 1,424 to 2,160 s each on 16 vCPUs (AMD EPYC, Intel Xeon).", "r²SCAN+rVV10 force constants in VASP, 4 runs (97 to 104 atoms): 690 to 1,166 s each on 16 vCPUs (AMD EPYC, Intel Xeon).", "r²SCAN+rVV10 elastic constants in VASP, 6 runs (97 to 104 atoms): 778 to 1,535 s each on 16 vCPUs (AMD EPYC, Intel Xeon).", "HSE06 levels in VASP, 4 runs (97 to 104 atoms): 163 to 283 s each on 16 vCPUs (AMD EPYC, Intel Xeon).", "r²SCAN optical spectrum in VASP, 4 runs (97 to 104 atoms): 782 to 1,055 s each on 16 vCPUs (AMD EPYC)."]}